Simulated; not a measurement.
{"formula": "BaCuIn3", "space_group": "I4mm", "property": "relaxed structure and formation energy", "method": {"name": "r²SCAN", "program": "dft", "known_error": "On alloys and other crystals with few anions or none in our tests, it missed measured formation enthalpies by 0.05 eV per atom and volumes by 1.5% on average. Its competing phases and elements may have used any of our builds. Put on one zero, their energies agreed within 0.13 meV per atom in nine of ten, but about one magnetic run in fifty ended in another state."}, "notes": ["A learned potential took the relaxation's first steps, and DFT finished it. No distortion of lower symmetry was looked for, except any that an order of spins or orbitals brings, so the crystal may be unstable against one.", "The hull is built from a list of measured and predicted phases of these elements, in the same method. Most of those were relaxed by a learned potential and then loosely by DFT, which in a few left the potential's cell as it was.", "In our tests the cohesive energies of 22 transition metals missed by 0.4 eV per atom on average, and a compound carries its elements' errors in proportion.", "The states at the Fermi level are averaged over about 0.1 eV.", "A label such as In1 counts that element's sites, in the structure's order.", "The formation energy is relative to bcc Ba, fcc Cu and tetragonal In.", "Our list of phases has no other structure of this formula, so none was compared."], "structure": {"cell": {"a": 4.729, "c": 11.813}, "sites": [["Ba", "2a", 0, 0, 0], ["Cu", "2a", 0, 0, 0.375], ["In", "2a", 0, 0, 0.6002], ["In", "4b", 0, 0.5, 0.262]], "relaxed_in": "r²SCAN", "before_relaxation": {"source": "a calculated one, made by putting other elements into a structure from the Materials Project or the Crystallography Open Database and relaxing it with the learned potential PET-OMat", "space_group": "I4mm", "cell": {"a": 4.877, "c": 11.459}, "sites": [["Ba", "2a", 0, 0, 0], ["Cu", "2a", 0, 0, 0.3655], ["In", "2a", 0, 0, 0.5974], ["In", "4b", 0, 0.5, 0.2608]]}}, "values": {"formation_energy_eV_per_atom": -0.417, "energy_above_hull_meV_per_atom": 36, "cohesive_energy_eV_per_atom": 3.04, "band_gap_eV": 0.0, "states_at_fermi_level_per_eV_per_atom": 0.4, "unenhanced_sommerfeld_coefficient_mJ_per_K2_per_mol_of_atoms": 0.94, "density_g_per_cm3": 6.86, "volume_Å3_per_atom": 26.41, "magnetic_order": "none", "dimensions_of_bonding": 3, "is_polar": true, "nearest_neighbours_Å": {"Cu–In": 2.66, "Ba–In": 3.55}, "neighbours": {"Ba": "12 In (4 at 3.55, 4 at 3.67 and 4 at 3.89 Å) and 4 Cu at 3.66 Å", "Cu": "5 In (1 at 2.66 and 4 at 2.71 Å) and 4 Ba at 3.66 Å", "In1": "1 Cu at 2.66 Å, 4 In at 3.04 Å and 4 Ba at 3.55 Å", "In2": "2 Cu at 2.71 Å (121° apart), 6 In (2 at 3.04 and 4 at 3.34 Å) and 4 Ba (2 at 3.67 and 2 at 3.89 Å) [distorted cuboctahedron]"}, "lowest_mixture_of_other_formulas": [{"formula": "BaIn4", "space_group": "I4/mmm", "share_of_atoms": 0.5, "formation_energy_eV_per_atom": -0.513, "structure_is_from": "the Materials Project"}, {"formula": "BaIn2", "space_group": "Imma", "share_of_atoms": 0.3, "formation_energy_eV_per_atom": -0.655, "structure_is_from": "the Materials Project"}, {"formula": "Cu", "share_of_atoms": 0.2}], "energy_above_that_mixture_meV_per_atom": 36}, "notes_on_the_results": {"notes": ["The relaxed crystal is itself among the listed phases, one from OQMD.", "No moments survive from a start with parallel spins."]}, "run_times": {"relaxation_and_ground_state": ["The learned potential PET-MAD, first guess at the structure, which DFT may not use (5 atoms): 16 s on 4 vCPUs (AMD EPYC).", "r²SCAN single point, 4 runs (5 atoms): from 6 s (243 k-points, light settings) to 11 s (864 k-points) on 4 vCPUs (AMD EPYC), summing to 35 s.", "r²SCAN relaxation (5 atoms, 288 k-points, 4 steps): 14 s on 4 vCPUs (AMD EPYC).", "r²SCAN relaxation (5 atoms, 864 k-points, 5 steps): 12 s on 16 vCPUs (AMD EPYC).", "r²SCAN single point with band energies (5 atoms, 400 k-points, bands at 153 k-points): 19 s on 4 vCPUs (AMD EPYC).", "Together these used 8.8 vCPU-minutes."]}}